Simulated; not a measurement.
{"material": "amorphous Hf₀.₈Al₀.₂O₁.₉ on GaAs", "family": "amorphous insulators on silicon, germanium and other cubic channels", "design": {"channel": "GaAs", "host": "Hf", "guest": "Al", "share": 0.2, "nitrogen": 0}, "what": "one cell of amorphous Hf₀.₈Al₀.₂O₁.₉", "formula": "Al8Hf32O76", "method": "Quenched from the melt with the learned potential PET-MAD, which also gave the vibrations, and relaxed with its cell in r²SCAN (our DFT code). The gap with vibrations is from one snapshot, so its difference from the gap at rest is noisy. A gap is at Γ. It passes over one filled level for every 20 anions, and up to as many empty ones that are spread over fewer than ten atoms. The optical permittivity is from r²SCAN in VASP.", "check_against_measurements": {"summary": "This method failed its check, against internal photoemission from one group on 12 channels and photoemission from seven groups on silicon. Between channels, a change in the insulator's conduction edge over the channel's valence edge was 0.68 eV off (root mean square), where 0.5 was allowed and predicting no change gives 0.70. A change of insulator was 0.69 eV off for electrons, against 0.64, and 0.87 for holes, against 0.92. Without silica, both were about twice as far off as predicting no change. Against internal photoemission, the conduction edges of insulators other than silica lay 0.5 eV too low on silicon, on average, and 0.5 eV too high on germanium. Barriers for holes were 0.7 eV too high on average, and Al₂O₃'s and HfO₂'s on silicon 0.9 to 2.3 eV too high. Nine of the alloy channels weren't compared, SiGe among them. The channel's gap, which the barrier for electrons subtracts, is unchecked, as are the density, the permittivity and the bonds.", "properties": {}}, "caveats": ["By our own rule, a cell is partly crystallised if its cations' strongest Bragg peak is over half a perfect crystal's. Glassy ones have 0.15 to 0.4 of it, and some lie between.", "The hybrid's gaps of these glasses can miss those of real films by about 2 eV either way. Silica's is 9.9 eV against a measured 8.9 (Afanas'ev and Stesmans, 2000)."], "quench_ps": 14.7, "partly_crystallised": false, "density_g_cm3": 7.856, "optical_permittivity_zz": 3.791, "gap_ev": {"r2scan": 4.603, "hse06": 5.686, "dielectric_dependent_pbe0": 6.573, "dielectric_dependent_pbe0_with_vibrations": 6.382}, "cations": {"Al": {"anions_around": 4.25, "median_bond_angstrom": 1.78}, "Hf": {"anions_around": 6.25, "median_bond_angstrom": 2.112}}, "largest_force_left_ev_angstrom": 0.019, "structure_from_learned_potential": {"lattice_angstrom": [[11.477, 0.0, 0.0], [0.0, 11.477, 0.0], [0.0, 0.0, 11.477]], "sites_fractional": [["O", 0.1512, 0.9617, 0.3769], ["Al", 0.1158, 0.2766, 0.8576], ["O", 0.9841, 0.8923, 0.2118], ["O", 0.0131, 0.4976, 0.4021], ["Hf", 0.8681, 0.5741, 0.0301], ["O", 0.6974, 0.9823, 0.5821], ["Hf", 0.1556, 0.7279, 0.761], ["O", 0.7489, 0.7824, 0.3362], ["Hf", 0.2666, 0.4853, 0.6684], ["O", 0.7729, 0.6414, 0.8747], ["O", 0.3314, 0.438, 0.2841], ["Hf", 0.0549, 0.042, 0.2551], ["O", 0.4349, 0.4957, 0.5827], ["Hf", 0.7166, 0.8111, 0.9435], ["O", 0.9549, 0.4928, 0.8844], ["O", 0.2114, 0.8048, 0.1163], ["Hf", 0.493, 0.6752, 0.6671], ["Hf", 0.2902, 0.0547, 0.4463], ["O", 0.5693, 0.7086, 0.963], ["Hf", 0.1421, 0.6234, 0.4447], ["O", 0.1558, 0.4172, 0.8058], ["O", 0.5658, 0.9261, 0.4273], ["O", 0.35, 0.2583, 0.146], ["O", 0.4019, 0.0611, 0.3068], ["O", 0.6642, 0.5784, 0.1023], ["Hf", 0.2211, 0.9368, 0.0169], ["O", 0.5029, 0.1637, 0.8412], ["O", 0.1404, 0.6048, 0.2613], ["Hf", 0.688, 0.8112, 0.4942], ["O", 0.6209, 0.1476, 0.3847], ["O", 0.0407, 0.7552, 0.4373], ["Hf", 0.4603, 0.9742, 0.8309], ["O", 0.1324, 0.6036, 0.627], ["O", 0.312, 0.6685, 0.4119], ["O", 0.921, 0.3332, 0.675], ["O", 0.9376, 0.0487, 0.407], ["O", 0.3451, 0.9036, 0.4933], ["Hf", 0.0243, 0.9093, 0.5019], ["Hf", 0.4715, 0.2346, 0.2849], ["O", 0.7797, 0.1247, 0.7501], ["O", 0.3291, 0.2422, 0.4295], ["Hf", 0.4606, 0.2969, 0.5666], ["Hf", 0.8702, 0.2741, 0.0771], ["O", 0.5497, 0.1138, 0.154], ["Al", 0.1064, 0.4995, 0.933], ["Al", 0.5846, 0.0581, 0.5085], ["Hf", 0.8, 0.157, 0.337], ["O", 0.6168, 0.9683, 0.9103], ["O", 0.7552, 0.4714, 0.4102], ["O", 0.777, 0.299, 0.2352], ["O", 0.3438, 0.3149, 0.7045], ["Al", 0.3559, 0.2106, 0.8181], ["O", 0.0406, 0.5561, 0.074], ["O", 0.7891, 0.8645, 0.7905], ["Hf", 0.9775, 0.1871, 0.5944], ["Al", 0.8058, 0.9847, 0.6945], ["O", 0.3116, 0.0659, 0.7676], ["O", 0.8691, 0.5376, 0.2105], ["O", 0.4509, 0.8121, 0.2639], ["O", 0.5531, 0.5592, 0.7705], ["Al", 0.4069, 0.7927, 0.4138], ["Hf", 0.6768, 0.0556, 0.0488], ["O", 0.7495, 0.1962, 0.9812], ["Hf", 0.545, 0.9664, 0.2588], ["Hf", 0.2108, 0.6363, 0.1038], ["O", 0.7874, 0.4196, 0.0406], ["O", 0.9909, 0.72, 0.7838], ["O", 0.5513, 0.3628, 0.1897], ["O", 0.8598, 0.8202, 0.5646], ["O", 0.1472, 0.0841, 0.5628], ["O", 0.8421, 0.2469, 0.4838], ["O", 0.4537, 0.1145, 0.5604], ["O", 0.61, 0.2758, 0.6422], ["Hf", 0.1483, 0.016, 0.7255], ["Hf", 0.179, 0.2551, 0.1088], ["O", 0.8091, 0.9482, 0.0316], ["O", 0.9544, 0.01, 0.6491], ["O", 0.171, 0.1816, 0.2818], ["O", 0.8586, 0.5401, 0.6436], ["O", 0.065, 0.2935, 0.4923], ["Hf", 0.8403, 0.7091, 0.7048], ["O", 0.1776, 0.6392, 0.9215], ["Hf", 0.6992, 0.4658, 0.2436], ["Al", 0.8691, 0.4438, 0.7669], ["O", 0.7329, 0.0143, 0.2388], ["Hf", 0.6227, 0.5277, 0.9159], ["O", 0.2461, 0.2266, 0.9254], ["Hf", 0.4292, 0.5257, 0.4019], ["O", 0.2389, 0.4607, 0.4939], ["O", 0.6717, 0.7133, 0.64], ["O", 0.1429, 0.0729, 0.0915], ["O", 0.4971, 0.4171, 0.9591], ["Hf", 0.1838, 0.3373, 0.3745], ["O", 0.3859, 0.6086, 0.1075], ["O", 0.0685, 0.1716, 0.7613], ["Hf", 0.4034, 0.4241, 0.102], ["O", 0.1598, 0.8942, 0.8611], ["O", 0.5146, 0.3628, 0.4132], ["O", 0.2278, 0.4387, 0.042], ["O", 0.1372, 0.8615, 0.6377], ["Hf", 0.886, 0.4255, 0.5039], ["O", 0.7307, 0.4, 0.822], ["O", 0.3219, 0.641, 0.7261], ["Al", 0.0181, 0.5104, 0.2378], ["O", 0.0314, 0.286, 0.9903], ["O", 0.0824, 0.3679, 0.2199], ["Hf", 0.5362, 0.698, 0.1439], ["O", 0.3845, 0.9478, 0.9805], ["O", 0.8284, 0.7397, 0.0681], ["O", 0.5522, 0.5804, 0.2878], ["Hf", 0.6658, 0.2374, 0.7975], ["O", 0.5173, 0.7107, 0.4885], ["O", 0.6204, 0.8611, 0.124], ["Hf", 0.8212, 0.8591, 0.1966], ["O", 0.9242, 0.15, 0.1953], ["O", 0.4717, 0.837, 0.7352]]}, "structure_after_r2scan": {"lattice_angstrom": [[11.276, 0.055, 0.287], [0.055, 11.738, 0.042], [0.287, 0.042, 11.415]], "sites_fractional": [["O", 0.1559, 0.9694, 0.3787], ["Al", 0.1144, 0.2791, 0.8564], ["O", 0.0167, 0.9086, 0.1642], ["O", 0.0076, 0.5007, 0.4052], ["Hf", 0.8641, 0.5756, 0.0346], ["O", 0.6939, 0.9789, 0.5854], ["Hf", 0.1534, 0.729, 0.7586], ["O", 0.7755, 0.7956, 0.3336], ["Hf", 0.2666, 0.4854, 0.6606], ["O", 0.7697, 0.6445, 0.8757], ["O", 0.3312, 0.427, 0.2785], ["Hf", 0.0628, 0.0486, 0.2569], ["O", 0.4346, 0.4782, 0.5746], ["Hf", 0.7172, 0.8111, 0.9496], ["O", 0.9532, 0.4955, 0.8869], ["O", 0.2273, 0.7861, 0.1144], ["Hf", 0.4914, 0.6977, 0.6723], ["Hf", 0.2948, 0.0543, 0.4538], ["O", 0.5639, 0.7143, 0.9687], ["Hf", 0.1388, 0.6231, 0.4415], ["O", 0.1535, 0.4167, 0.8011], ["O", 0.5797, 0.9296, 0.4188], ["O", 0.3536, 0.2552, 0.1391], ["O", 0.4053, 0.0598, 0.3085], ["O", 0.6691, 0.5808, 0.0996], ["Hf", 0.1818, 0.921, 0.0306], ["O", 0.495, 0.1621, 0.8448], ["O", 0.1443, 0.5976, 0.2587], ["Hf", 0.6969, 0.8152, 0.4907], ["O", 0.6226, 0.1478, 0.39], ["O", 0.0554, 0.7643, 0.43], ["Hf", 0.4502, 0.9787, 0.8507], ["O", 0.1308, 0.6063, 0.6238], ["O", 0.3165, 0.6631, 0.4141], ["O", 0.9108, 0.3321, 0.6841], ["O", 0.9272, 0.0228, 0.3895], ["O", 0.3473, 0.9028, 0.4955], ["Hf", 0.0233, 0.9105, 0.5035], ["Hf", 0.4722, 0.2312, 0.2763], ["O", 0.7515, 0.1228, 0.7658], ["O", 0.3307, 0.2396, 0.4256], ["Hf", 0.4683, 0.2938, 0.5605], ["Hf", 0.8697, 0.2751, 0.0832], ["O", 0.5544, 0.1115, 0.1519], ["Al", 0.1064, 0.4978, 0.9314], ["Al", 0.5834, 0.0518, 0.5085], ["Hf", 0.8004, 0.153, 0.3404], ["O", 0.6067, 0.9636, 0.9273], ["O", 0.7536, 0.4586, 0.4149], ["O", 0.7733, 0.2947, 0.2441], ["O", 0.3388, 0.3087, 0.6948], ["Al", 0.3506, 0.2058, 0.8073], ["O", 0.0405, 0.5533, 0.0752], ["O", 0.7832, 0.8646, 0.7892], ["Hf", 0.9797, 0.1916, 0.6062], ["Al", 0.7912, 0.9915, 0.7032], ["O", 0.3047, 0.0636, 0.7675], ["O", 0.8656, 0.5417, 0.218], ["O", 0.4522, 0.8115, 0.2671], ["O", 0.5408, 0.5726, 0.7704], ["Al", 0.4041, 0.788, 0.4169], ["Hf", 0.6882, 0.0592, 0.0427], ["O", 0.753, 0.2043, 0.9836], ["Hf", 0.5484, 0.9619, 0.254], ["Hf", 0.2174, 0.6252, 0.0961], ["O", 0.7928, 0.4196, 0.0589], ["O", 0.9874, 0.7155, 0.7873], ["O", 0.5537, 0.362, 0.1793], ["O", 0.8677, 0.8169, 0.5624], ["O", 0.1435, 0.0875, 0.569], ["O", 0.8511, 0.2353, 0.4853], ["O", 0.452, 0.1134, 0.5631], ["O", 0.6094, 0.2864, 0.6506], ["Hf", 0.1407, 0.0145, 0.734], ["Hf", 0.1805, 0.2546, 0.1043], ["O", 0.8184, 0.9482, 0.0192], ["O", 0.941, 0.0179, 0.6484], ["O", 0.1689, 0.185, 0.2819], ["O", 0.8616, 0.5408, 0.6444], ["O", 0.0647, 0.3019, 0.5013], ["Hf", 0.8406, 0.71, 0.7027], ["O", 0.1797, 0.6344, 0.9145], ["Hf", 0.6994, 0.4611, 0.2461], ["Al", 0.8695, 0.45, 0.7709], ["O", 0.7386, 0.0166, 0.2256], ["Hf", 0.6158, 0.5395, 0.9091], ["O", 0.245, 0.2323, 0.9207], ["Hf", 0.4214, 0.5112, 0.3976], ["O", 0.2379, 0.462, 0.4866], ["O", 0.6745, 0.7173, 0.6398], ["O", 0.1509, 0.0804, 0.0902], ["O", 0.5103, 0.4041, 0.9448], ["Hf", 0.1848, 0.3362, 0.3715], ["O", 0.3961, 0.5931, 0.1055], ["O", 0.0618, 0.1703, 0.7719], ["Hf", 0.4094, 0.4148, 0.09], ["O", 0.1424, 0.891, 0.8655], ["O", 0.52, 0.3572, 0.4006], ["O", 0.2329, 0.4368, 0.034], ["O", 0.1322, 0.867, 0.6413], ["Hf", 0.8834, 0.4198, 0.5082], ["O", 0.7275, 0.4123, 0.8293], ["O", 0.3201, 0.6424, 0.7101], ["Al", 0.0169, 0.5097, 0.239], ["O", 0.0321, 0.2936, 0.9931], ["O", 0.0817, 0.3686, 0.2227], ["Hf", 0.5366, 0.6945, 0.1491], ["O", 0.35, 0.9512, 0.9873], ["O", 0.8416, 0.7434, 0.0661], ["O", 0.5535, 0.579, 0.2932], ["Hf", 0.6525, 0.2528, 0.8093], ["O", 0.5221, 0.7278, 0.4952], ["O", 0.6355, 0.8499, 0.1304], ["Hf", 0.8425, 0.8689, 0.1855], ["O", 0.9314, 0.1542, 0.1981], ["O", 0.4635, 0.8454, 0.7506]]}, "run_times": ["r²SCAN and HSE06 on the channel's crystal in our DFT code (8 atoms): 46 s on 16 vCPUs (Intel Xeon).", "melt, quench and vibrations of the glass with PET-MAD, 6 runs (116 atoms): 1,861 to 2,797 s each on 4 vCPUs (AMD EPYC).", "r²SCAN relaxation of the glass in our DFT code, 6 runs (116 atoms): 190 to 754 s each on 16 vCPUs (AMD EPYC, Intel Xeon).", "levels of the glass in our DFT code, once with HSE06 and twice with dielectric-dependent PBE0, 6 runs (116 atoms): 586 to 992 s each on 16 vCPUs (AMD EPYC, Intel Xeon).", "melt and quench of the insulator on the channel with PET-MAD, 10 runs (216 atoms): 429 to 3,243 s each on 16 vCPUs (AMD EPYC, Intel Xeon).", "r²SCAN relaxation of the stack in our DFT code, 10 runs (216 atoms): 249 to 667 s each on 16 vCPUs (AMD EPYC, Intel Xeon)."]}